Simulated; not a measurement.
{"formula": "CuAg2", "space_group": "P4/nmm", "property": "optical response and colour of a metal", "method": {"name": "r²SCAN", "program": "dft", "known_error": "In our tests on 21 metals, its reflectance near 633 nm missed the measured one by 4 percentage points in the median, but by 19 to 28 in copper, TiN and AuAl₂, and in an earlier test by 38 in VN."}, "notes": ["The spectrum is that of independent particles, without local fields or spin–orbit coupling. The free electrons' damping isn't calculated, but taken as 0.1 eV. The transitions between bands are smeared by 0.1 eV, and their lifetimes, which would smooth peaks and dips, are left out.", "A reflectance is a flat surface's at normal incidence, and the colour is that of its mirror reflection in daylight. They and ε are means over polarisations. The film is free-standing and has that mean ε, and the sunlight is AM1.5G. The sphere is far smaller than the wavelength, and a value for a range is a mean over photon energy.", "r²SCAN puts the filled d bands of Cu and Ag too high, so any transitions from them begin too low, in a true metal by some tenths of an eV.", "The lowest plasmon is taken as the first energy at which ε₁ rises through zero with an ε₂ under 2, or under 5 if that zero is sharp."], "caution": "The crystal's structure or ground state is in some doubt; see the notes after the results.", "values": {"unscreened_plasma_energy_of_free_electrons_eV": 8.77, "least_unscreened_plasma_energy_over_polarisations_eV": 8.47, "polarisation_of_plasmon_and_onset": "none, as they are those of the mean ε", "lowest_plasmon_eV": null, "interband_onset_eV": null, "reflectance_percent": {"450 nm": 64, "550 nm": 80, "633 nm": 91, "650 nm": 92}, "permittivity_at_633_nm": {"ε1": -15, "ε2": 3.0}, "interband_ε2": {"0.5 eV": 16, "0.75 eV": 7.6, "1 eV": 6.1, "1.25 eV": 2.2, "1.5 eV": 1.1, "2 eV": 2.1, "3 eV": 3.6, "5 eV": 4.2}, "plasmonic_quality_−ε1/ε2_at_633_nm": 4.9, "colour_CIELAB": {"L*": 92, "a*": 2, "b*": 13, "C*": 13}, "sunlight_absorbed_by_an_opaque_piece_percent": 14, "daylight_through_a_10_nm_film_percent": 53, "width_of_hyperbolic_range_eV": 0.0, "absorption_of_a_small_sphere_in_water_um2_per_um3": {"400 to 700 nm": 38, "700 to 1350 nm": 0.62}, "mean_interband_ε2_from_800_to_2500_nm": 5.5}, "structure": {"origin_choice": 2, "cell": {"a": 2.857, "c": 11.283}, "sites": [["Cu", "2c", 0.25, 0.25, 0.0624], ["Ag", "2c", 0.25, 0.25, 0.407], ["Ag", "2c", 0.25, 0.25, 0.7795]], "relaxed_in": "r²SCAN", "starting_structure": "a calculated one from the Open Quantum Materials Database"}, "ground_state": {"method": "r²SCAN", "program": "dft", "energy_above_hull_meV_per_atom": 53, "magnetic_order": "none"}, "notes_on_the_results": {"notes": ["The free electrons' plasma energy is 8.77 eV (8.9 across c and 8.5 along c). The mean ε₁ first rises through zero at 3.79 eV, but with an ε₂ of 4.4 that is too damped to count as a plasmon. With such a loss a zero counts only if its width is under a fifth of its energy, and this one's width is 2.39 eV. The mean ε has no plasmon up to 24 eV.", "Up to 8 eV, the mean ε₂ of the transitions between bands has a local peak of 5.9 at 4.2 eV. It is already over 1 at 0.3 eV, the lowest energy that is looked at, so no onset is given.", "Between 0.5 and 5 eV, a small sphere of it in water absorbs with its most prominent peak at 3.10 eV, where its cross-section for each volume is 86 μm² per μm³ and ε is −3.2 + 3.5i. The sphere's plasmon needs ε₁ near −3.5 and a small ε₂.", "From 3.75 eV to 4.06 eV, ε₁ is negative for one polarisation and positive for another. But to count as hyperbolic it has to be larger in size than ε₂ in both, and no such range is 0.05 eV wide. Within that stretch it comes nearest at 3.81 eV, where ε is 0.26 + 4.5i across c and −0.27 + 4.6i along c.", "The remaining notes are on the crystal's structure and ground state.", "Another structure of this formula, one from OQMD in space group I4/mmm, lies 11 meV per atom below the crystal."]}, "run_times": {"this_property": ["r²SCAN single point with independent-particle optics (6 atoms, 676 k-points, 338-point k-mesh for the optics, 89 bands, k·p interpolation between the k-points): 73 s on 4 vCPUs (AMD EPYC)."]}}